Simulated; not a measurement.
{"formula": "WPt9Al2", "space_group": "P4/mmm", "property": "Bader charges", "method": {"name": "r²SCAN, with Bader's analysis of the density", "program": "our DFT code", "known_error": "In our tests on over 100 crystals, our DFT code's and VASP's mean charges of an element differed by 0.01 e in the median, and by about 0.3 e at most, in perchlorates, where our DFT code's match a calculation with all the electrons."}, "notes": ["Sites are numbered by element in the order of the structure's list, and are given only where an element's atoms differ by 0.05 e or more.", "A Bader charge is not an oxidation state: in a salt it's usually smaller, and in an alloy it also counts how the atoms share the space.", "Our own script averages the atoms' charges, and gives any maximum of the density on a bond between two like atoms of a non-metal or metalloid to those atoms.", "Electrons between the atoms, as in an electride, count as an atom's unless the density has a maximum there.", "The values leave out spin–orbit coupling."], "structure": {"cell": {"a": 3.912, "c": 11.738}, "sites": [["W", "1a", 0, 0, 0], ["Pt", "1c", 0.5, 0.5, 0], ["Pt", "2e", 0, 0.5, 0.5], ["Pt", "2h", 0.5, 0.5, 0.3323], ["Pt", "4i", 0, 0.5, 0.1641], ["Al", "2g", 0, 0, 0.343]], "relaxed_in": "r²SCAN", "starting_structure": "a calculated one, made by putting other elements into a structure from the Materials Project or the Crystallography Open Database and relaxing it with the learned potential PET-OMat"}, "values": {"mean_charges_e": {"W": 1.44, "Pt": -0.63, "Al": 2.11}, "charges_of_unlike_sites_e": {"Pt1": -0.41, "Pt2": -0.84, "Pt3": -0.76, "Pt4": -0.51}, "mean_basin_volumes_Å3": {"W": 12.4, "Pt": 17.3, "Al": 5.5}}, "ground_state": {"method": "r²SCAN", "program": "our DFT code", "energy_above_hull_meV_per_atom": 28, "magnetic_order": "none"}, "run_times": {"this_property": ["Our DFT code, r²SCAN single point with Bader charges (12 atoms, 648 k-points): 35 s on 4 vCPUs (AMD EPYC)."]}}